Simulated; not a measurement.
{"formula": "Cs2K2Cd3O5", "space_group": "P-1", "property": "band gap", "method": {"name": "HSE06, without phonons or spin–orbit coupling, but for the values that name the coupling", "program": "dft", "known_error": "In our tests on 31 oxides and halides of Zn, Cd, Ga, In, Ge, Sn or Sb, HSE06's gap was nearly always narrower than the measured one, by 0.55 eV on average."}, "values": {"band_gap_eV": 2.6, "gap_type": "direct", "valence_top_at": "Γ", "conduction_bottom_at": "Γ", "least_direct_gap_eV": 2.6, "band_gap_with_spin_orbit_eV": 2.6}, "structure": {"cell": {"a": 6.581, "b": 9.202, "c": 9.448, "alpha": 65.91, "beta": 73.74, "gamma": 71.68}, "sites": [["Cs", "2i", 0.0523, 0.0799, 0.1504], ["Cs", "2i", 0.3922, 0.2099, 0.7483], ["K", "2i", 0.0547, 0.4498, 0.1957], ["K", "2i", 0.2426, 0.0696, 0.4783], ["Cd", "2i", 0.123, 0.642, 0.4077], ["Cd", "2i", 0.4026, 0.6829, 0.9955], ["Cd", "2i", 0.4341, 0.6682, 0.6713], ["O", "2i", 0.1121, 0.7532, 0.1554], ["O", "2i", 0.1824, 0.7796, 0.5236], ["O", "2i", 0.2315, 0.3775, 0.4607], ["O", "2i", 0.3184, 0.4982, 0.907], ["O", "2i", 0.4332, 0.8657, 0.7589]], "relaxed_in": "r²SCAN", "starting_structure": "a calculated one from the Materials Project"}, "ground_state": {"method": "r²SCAN", "program": "dft", "energy_above_hull_meV_per_atom": 0, "band_gap_eV": 1.75, "magnetic_order": "none"}, "notes_on_the_results": {"notes": ["Spin–orbit coupling doesn't change the gap in r²SCAN on this structure, and so is taken not to change HSE06's."]}, "run_times": {"this_property": ["HSE06 single point with band energies (24 atoms, 24 k-points, bands at 4 k-points): 40 s on 32 vCPUs (AMD EPYC).", "r²SCAN+SOC single point with band energies (24 atoms, 24 k-points, with a search for the band edges over many further k-points): 51 s on 16 vCPUs (AMD EPYC).", "Together these used 35 vCPU-minutes.", "Of these, the runs added for a study of the band edges with spin–orbit coupling (methods run: r²SCAN+SOC) used 14 vCPU-minutes.", "A calculation may also rest on runs that weren't added for it."]}}